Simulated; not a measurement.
{"formula": "AmTaO2N", "space_group": "Ama2", "property": "relaxed structure and formation energy", "method": {"name": "r²SCAN", "program": "dft", "known_error": "On compounds of Pa to Cm in our tests, with or without rVV10, it missed over 50 measured formation enthalpies by 0.07 to 0.08 eV per atom and 147 volumes by 2.2% on average."}, "notes": ["DFT took every step of the relaxation. No distortion of lower symmetry was looked for, except any that an order of spins or orbitals brings, so the crystal may be unstable against one.", "The values with spin–orbit coupling rest on a further run, with no atom moved and the spins started along c. All the others leave it out. With Pa to Cm we haven't tested the coupling's effect on the formation energy against measurement, and it can differ much between functionals and between programs.", "The hull is built from a list of measured and predicted phases of these elements, in the same method. Most of those were relaxed by a learned potential and then loosely by DFT, which in a few left the potential's cell as it was.", "In our tests the cohesive energies of 22 transition metals missed by 0.4 eV per atom on average, and a compound carries its elements' errors in proportion.", "In our tests the cohesive energies of Th to Cm missed by up to 1 eV per atom.", "The density takes Am's mass number as 243.", "A label such as Am1 counts that element's sites, in the structure's order.", "Nearly all the compounds of Am from which the hull is built are copies of like elements' compounds, so a missing competing phase is likelier than usual.", "A partly filled 5f shell has several states in r²SCAN, and a calculation can end in one that is up to 0.1 eV per atom above the lowest, with another gap and another ranking of the magnetic orders. In our tests, r²SCAN's volumes for metals with moments on americium ran from 4 to 15% too large. In our tests against measurement, r²SCAN bound trivalent americium too weakly, by about 0.8 eV for each Am atom, and tetravalent by 0.4. So it can make americium divalent where it really isn't.", "The moments on americium are the spins alone, without the orbital moment. In trivalent americium, the usual kind, the orbital moment cancels the spin, so americium may really have no moment.", "Americium has no stable isotope, so this crystal is radioactive.", "Without a U, r²SCAN can turn an insulating oxide or halide with moments into a metal.", "r²SCAN can give a metal moments that are too large, or that the real one lacks, and can choose the wrong order."], "structure": {"cell": {"a": 7.979, "b": 8.186, "c": 7.892}, "sites": [["Am", "4b", 0.25, 0.0023, 0.0075], ["Am", "4b", 0.25, 0.0052, 0.5], ["Ta", "8c", 0.0086, 0.2567, 0.755], ["O", "4a", 0, 0, 0.771], ["O", "4b", 0.25, 0.2585, 0.3138], ["O", "8c", 0.0549, 0.2589, 0.0091], ["N", "4a", 0, 0, 0.2511], ["N", "4b", 0.25, 0.2446, 0.7056]], "relaxed_in": "r²SCAN", "before_relaxation": {"source": "a guess, made by putting other elements into another crystal's structure, with its cell estimated from like compounds, by learned potentials and a fit to DFT's volumes", "space_group": "Ama2", "cell": {"a": 8.016, "b": 8.099, "c": 7.912}, "sites": [["Am", "4b", 0.25, 0.0069, 0], ["Am", "4b", 0.25, 0.0088, 0.4946], ["Ta", "8c", 0.0089, 0.2563, 0.7546], ["O", "4a", 0, 0, 0.7924], ["O", "4b", 0.25, 0.2582, 0.3072], ["O", "8c", 0.0454, 0.2746, 0.0103], ["N", "4a", 0, 0, 0.239], ["N", "4b", 0.25, 0.2406, 0.7162]]}}, "values": {"formation_energy_eV_per_atom": -2.568, "energy_above_hull_meV_per_atom": 13, "cohesive_energy_eV_per_atom": 6.71, "band_gap_eV": 0.0, "states_at_fermi_level_per_eV_per_atom": null, "unenhanced_sommerfeld_coefficient_mJ_per_K2_per_mol_of_atoms": null, "density_g_per_cm3": 12.11, "volume_Å3_per_atom": 12.89, "magnetic_order": "antiferromagnetic", "kind_of_order_is_decided_in_this_method": true, "net_moment_μB_per_formula_unit": 0.0, "formation_energy_with_spin_orbit_eV_per_atom": -2.55, "band_gap_with_spin_orbit_eV": 0.0, "states_at_fermi_level_with_spin_orbit_per_eV_per_atom": null, "dimensions_of_bonding": 3, "is_polar": true, "nearest_neighbours_Å": {"Ta–N": 1.97, "Ta–O": 2.01, "Am–O": 2.51}, "neighbours": {"Am1": "8 O (5 at 2.51 to 2.73 and 3 at 3.20 to 3.24 Å) and 4 N (1 at 2.63, 2 at 2.77 and 1 at 3.10 Å) [distorted AmO₈N₄ cuboctahedron]", "Am2": "8 O (3 at 2.54 to 2.55 and 5 at 2.92 to 3.20 Å) and 4 N (1 at 2.54, 2 at 2.80 and 1 at 3.15 Å) [distorted AmO₈N₄ cuboctahedron]", "Ta": "2 N at 1.97 and 1.99 Å and 4 O at 2.01 to 2.12 Å [TaN₂O₄ octahedron, angles 84 to 95°]", "O1": "2 Ta at 2.11 Å (173° apart) and 4 Am (2 at 2.73 and 2 at 2.92 Å)", "O2": "2 Ta at 2.12 Å (154° apart) and 4 Am (1 at 2.51, 1 at 2.54 and 2 at 3.20 Å)", "O3": "2 Ta at 2.01 and 2.04 Å (155° apart) and 3 Am (1 at 2.55, 1 at 2.61 and 1 at 3.11 Å)", "N1": "2 Ta at 1.99 Å (178° apart) and 4 Am (2 at 2.77 and 2 at 2.80 Å)", "N2": "2 Ta at 1.97 Å (156° apart) and 4 Am (2 at 2.54 to 2.63 and 2 at 3.10 to 3.15 Å)"}, "shortest_distances_of_other_pairs_Å": {"Am–Ta": 3.4, "Ta–Ta": 3.85, "Am–Am": 3.89}, "lowest_mixture_of_other_formulas": [{"formula": "Am3TaO7", "space_group": "Cmcm", "share_of_atoms": 0.629, "formation_energy_eV_per_atom": -3.294, "structure_is_by_analogy": true}, {"formula": "AmTa2N4", "space_group": "Cmcm", "share_of_atoms": 0.2, "formation_energy_eV_per_atom": -1.389, "structure_is_by_analogy": true}, {"formula": "TaN", "space_group": "P-62m", "share_of_atoms": 0.171, "formation_energy_eV_per_atom": -1.359, "structure_is_from": "the Materials Project"}], "energy_above_that_mixture_meV_per_atom": 13}, "notes_on_the_results": {"notes": ["Through its 8 O and 4 N, each Am shares faces with 6 Am and 8 Ta, and corners with 12 Am. Through its 4 O and 2 N, Ta shares faces with 8 Am, and corners with 6 Ta (Ta–N/O–Ta 154 to 178°).", "The formation energy is relative to distorted double hcp Am (antiferromagnetic in r²SCAN, unlike the real metal), bcc Ta, O₂ molecules and N₂ molecules.", "Another structure of this formula, one built by analogy with a form of SrTaO₂N, in space group Pmc2_1, lies 20 meV per atom above the crystal.", "The relaxed crystal is itself among the listed phases, one built by analogy with a form of SrTaO₂N.", "It has no gap, as the valence and conduction bands overlap, by at least 0.15 eV. DFT can miss strong correlation in the 5f bands of americium, so the real states at the Fermi level may be quite different.", "With spin–orbit coupling it has no gap, as the valence and conduction bands overlap by at least 0.14 eV. Without it there is none, as they overlap by at least 0.15 eV. The two overlaps come from different k-points, so a change in them needn't all be the coupling's.", "No value is given for the states at the Fermi level or the Sommerfeld coefficient, since the states vary too steeply with energy there for an average to describe them."]}, "run_times": {"relaxation_and_ground_state": ["r²SCAN single point (20 atoms, 32 k-points, spin-polarised): 53 s on 4 vCPUs (Intel Xeon).", "r²SCAN single point, 19 runs (spin-polarised): from 58 s (20 atoms, 192 k-points, light settings) to 4.5 min (20 atoms, 392 k-points) on 16 vCPUs (Intel Xeon), summing to 37 min.", "r²SCAN relaxation, 2 runs (20 atoms, spin-polarised): 6.6 min (150 k-points, 10 steps) and 11 min (392 k-points, 6 steps) on 16 vCPUs (Intel Xeon).", "r²SCAN single point with band energies, 2 runs (20 atoms, 392 k-points, spin-polarised): 4.4 min (bands at 45 k-points) and 7.3 min (bands at 282 k-points) on 16 vCPUs (Intel Xeon).", "r²SCAN single point with density of states (20 atoms, 72 k-points, 576-point k-mesh for the density of states, spin-polarised): 1.7 min on 16 vCPUs (Intel Xeon).", "r²SCAN+SOC single point with density of states (20 atoms, 72 k-points, 576-point k-mesh for the density of states): 13 min on 16 vCPUs (Intel Xeon).", "r²SCAN+SOC single point with band energies (20 atoms, 72 k-points, bands at 18 k-points): 5.1 min on 16 vCPUs (Intel Xeon).", "Together these used 23 vCPU-hours."]}}